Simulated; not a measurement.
{"formula": "Cs2Pt", "space_group": "P6_3/mmc", "property": "refractive index and optical absorption", "method": {"name": "r²SCAN with spin–orbit coupling, by independent particles, with the shift that would give HSE06's gap without the coupling, and without excitons, local fields or phonons", "program": "dft", "known_error": "In our tests it missed 15 measured gaps of compounds of Tl, Pb or Bi by 0.4 eV on average, mostly too low, and eight refractive indices were 4% too high."}, "notes": ["Each transition is smeared by 0.1 eV, which limits how well an onset is placed.", "The onsets share the error of HSE06's gap. In our tests on nine compounds of Pd, Pt or Ir without moments, none an oxide, fluoride or chloride, HSE06 missed the measured gap by 0.3 eV on average, either way.", "The remaining notes are on the crystal's structure and ground state.", "A real form can lie above another if it is made at high pressure or temperature. DFT can also misrank two forms, as r²SCAN puts rutile above anatase, and hcp Co above bcc.", "In an intermetallic compound, boride, carbide or silicide of a transition metal, the gap in r²SCAN can be too wide as well as too narrow.", "With spin–orbit coupling a gap in r²SCAN is usually too narrow, so it needn't be nearer the real one than the gap without."], "caution": "Some of these results are doubtful; see the notes after them.", "values": {"refractive_index_at_long_wavelengths": 2.65, "electronic_permittivity": 7.04, "refractive_index_at_589_nm": 3.59, "refractive_index_at_589_nm_by_polarisation": {"across c": 3.5, "along c": 3.75}, "birefringence_at_long_wavelengths": 0.097, "birefringence_at_589_nm": 0.253, "abbe_number": null, "onset_of_direct_absorption_at_1_per_μm_eV": 2.1, "onset_above_band_gap_eV": 0.0, "onset_of_direct_absorption_at_10_per_μm_eV": 2.21, "direct_absorption_at_589_nm_per_μm": 2.2, "efficiency_of_an_ideal_solar_cell_0.5_μm_thick_by_direct_absorption_percent": 20.6}, "structure": {"cell": {"a": 5.776, "c": 7.898}, "sites": [["Cs", "2a", 0, 0, 0], ["Cs", "2c", "1/3", "2/3", 0.25], ["Pt", "2d", "1/3", "2/3", 0.75]], "relaxed_in": "r²SCAN", "starting_structure": "a calculated one from the Materials Project"}, "ground_state": {"method": "r²SCAN", "program": "dft", "energy_above_hull_meV_per_atom": 66, "magnetic_order": "none"}, "notes_on_the_results": {"notes": ["Every transition is moved up by 0.51 eV, which without the coupling would make the least direct gap 2.59 eV, as in HSE06. The coupling narrows r²SCAN's least direct gap by 0.49 eV, to 1.59 eV, which the shift makes 2.10 eV. The band gap is taken as 2.10 eV too, since the change in r²SCAN's would leave the one in HSE06 at 2.11 eV, above that direct gap.", "The absorption at 589 nm is rough: near that height above the edge, a sum on this k-mesh without the coupling is up to 40% off the converged absorption. The absorption that is given below without the coupling is the converged one.", "Up to 9 eV, the mean ε₂, smoothed, has peaks of 7.7 at 2.6 eV, 14 at 3.5 eV and 1.7 at 7.8 eV.", "Light of 589 nm lies above the direct gap, so the index there is the real part of a complex one, which we haven't tested and which can change fast with the wavelength. The mean index rises by 0.1720 from 656 to 486 nm, for an Abbe number of 15.1, which doesn't count, since the crystal absorbs at or near those wavelengths.", "Sunlight (AM1.5G) offers 12.5 mA/cm² above the band gap of 2.10 eV, of which a film 500 nm thick on a mirror, with no reflection at its front, absorbs 12.5. With only the radiative loss of a perfect absorber with that gap, a film's efficiency would be 20.6%.", "Without the coupling, by the same functional and shift, absorption would reach 1 per μm at 2.59 eV, which is 0.02 eV above its band gap of 2.57 eV; the index at 589 nm would be 3.09; a film's efficiency would be 10.8%.", "The remaining notes are on the crystal's structure and ground state.", "Another structure of this formula, one from our own calculations in space group Pnma, lies 35 meV per atom below the crystal."]}, "run_times": {"this_property": ["r²SCAN single point, 2 runs (6 atoms): 6 s (48 k-points) and 7 s (245 k-points) on 4 vCPUs (AMD EPYC).", "HSE06 single point with band energies (6 atoms, 48 k-points, bands at 8 k-points): 17 s on 16 vCPUs (AMD EPYC).", "r²SCAN+SOC single point with band energies (6 atoms, 48 k-points, with a search for the band edges over many further k-points): 7 s on 16 vCPUs (AMD EPYC).", "r²SCAN+SOC single point with independent-particle optics (6 atoms, 108 k-points, 13,500-point k-mesh for the optics, 98 empty bands): 16 min on 32 vCPUs (AMD EPYC).", "r²SCAN single point with independent-particle optics (6 atoms, 108 k-points, 13,500-point k-mesh for the optics, 49 empty bands): 2.2 min on 16 vCPUs (AMD EPYC).", "r²SCAN single point with independent-particle optics (6 atoms, 100 k-points, 49 empty bands): 2.4 min on 4 vCPUs (AMD EPYC).", "Together these used 9.6 vCPU-hours."]}}